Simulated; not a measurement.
{"material": "amorphous SiO₂/largely crystalline HfO₂ with an oxide layer of 75% Sc and 25% C", "family": "dipole layers between amorphous silica and largely crystalline hafnia", "design": {"dopant": "Sc", "codopant": "C", "share": 25}, "added_cations_1e14_per_cm2": {"C": 1.81, "Sc": 5.44}, "method": "Learned potentials made this structure. NEP89 quenched the two films, and PET-MAD relaxed them, and then, with every mass set to 25 u, melted the middle of the stack at 5000 K, held it at 3200 K for 4.5 ps, cooled it to 1400 K in 9 ps and then to 100 K, and relaxed it. r²SCAN at 500 eV (PAW, Γ point, dipole correction) then relaxed it for up to 12 steps, towards 0.12 eV/Å. Atoms tagged 0 stayed where the potentials put them, and those tagged 2 moved as one body. The undoped stacks' and crystalline oxides' values were calculated beforehand in the DFT code, with the same PAW files. A threshold shift is the vacuum step of a blank, which is the same stack with a layer of HfO₂, less this stack's. In trials with C alone, no chain of bonds joined the silica to the hafnia in 12 of 16 cells. The shift of such a cell is that of two separate faces with the oxide between them, and not of a bonded gate stack. About half of the carbon was free CO₂.", "check_against_measurements": "This method missed its check: for six elements, differences between mean shifts were 0.32 V off, where 0.25 was allowed and predicting no change gives 0.44. That supports a large change's direction, and not its size. The other quantities are unchecked. No measured shift was compared for C. Measured with Sc alone, in other stacks: −0.05 V for a whole film of its oxide, with fixed charge taken out (Adachi et al., ECS Transactions 11(4), 157, 2007).", "limits": "There is no silicon channel, gate metal or fixed charge, and the layer was put at the interface by hand. The potentials have no explicit long-range electrostatics. PET-MAD's energies favour large dipoles more than r²SCAN's do, so it probably exaggerates differences between layers. The slab's free faces can set its gap. The melt's height is fixed by an assumed volume for each oxide, which the added thickness mostly repeats.", "note": "This is one small glass. Its step scatters from glass to glass by 0.6 to 1.2 V, depending on the layer, so only the mean of many is a prediction. A state's shares are as the DFT code divides it among the atoms, and another division would give other shares.", "zero_of_the_shifts": "The blank only adds HfO₂ to HfO₂, which should shift nothing, yet its vacuum step lies 0.26 ± 0.05 V from that of the stack with no layer, for an unknown cause. So the zero of these shifts is unsure by about that much, and those from the blank were mostly more negative than the measured ones. This layer's mean shift is negative from the blank and positive from the stack with no layer, so the calculation doesn't show which way it moves a threshold.", "threshold_shift_of_all_cells_V": {"mean": -0.112, "standard_error": 0.085, "cells": 128, "mean_from_the_stack_with_no_layer": 0.152}, "r2SCAN": {"vacuum_step_hafnia_less_silica_eV": 0.92, "slab_gap_eV": 1.477, "highest_filled_state_shares": {"O": 0.93, "Si": 0.0, "Hf": 0.04, "Sc": 0.03, "C": 0.0}, "lowest_empty_state_shares": {"O": 0.47, "Si": 0.53, "Hf": 0.0, "Sc": 0.0, "C": 0.0}, "threshold_shift_V": -2.469, "largest_force_left_eV_per_angstrom": 0.113, "dopants": {"C": {"effective_coordination_number": 2.44, "oxygen_bond_angstrom": 1.22, "share_of_its_oxygens_on_Si": 0.0, "share_of_its_oxygens_on_Hf": 0.4}, "Sc": {"effective_coordination_number": 4.87, "oxygen_bond_angstrom": 2.066, "share_of_its_oxygens_on_Si": 0.26, "share_of_its_oxygens_on_Hf": 0.78}}, "Si_O_Si_bridges": 42, "oxygens_on_one_Si": 11, "O_O_bonds": 0}, "structure_from_the_learned_potentials": {"cell_angstrom": [10.5, 10.5, 29.0], "elements": "O O Si O O O O O O O Si O O O Si Si O O Si Si O O Si Si O O Si O Si Si O Si Si Si Si Si O Si Si O Si O Si O O O O O Si O O O O O O Si O O O O O O O Si O O Si O O O O O Hf O O Hf O O O O O Hf Hf Hf O Hf O O O O Hf O O O Hf O O Hf Hf O O O O O O O Hf O O O Hf Hf Hf O O O O O O O O Hf O O O Hf Hf Hf O Hf O Hf O O Hf O O O O Hf Hf Hf O O O O O Sc O O O Sc C O O O C Sc Sc O Sc Sc O O O", "tags": "010111010010110100001001011111000111000000000101000011110111110111111000211212212211112222212211112211211212211121122121221121121222211211221221111111111111111111111", "positions_angstrom": [[8.918, 8.432, 8.259], [3.082, 0.983, 11.404], [9.775, 1.052, 7.025], [10.384, 9.367, 10.191], [9.079, 4.63, 11.274], [5.635, 0.473, 10.909], [4.837, 8.443, 7.857], [10.165, 7.297, 15.388], [6.283, 1.078, 8.473], [0.777, 1.049, 6.438], [4.11, 7.806, 13.097], [5.702, 6.305, 5.428], [0.376, 1.246, 11.121], [4.748, 6.687, 9.826], [7.134, 6.383, 6.301], [9.882, 0.4, 10.15], [3.78, 4.45, 5.174], [2.109, 9.531, 5.313], [1.842, 8.138, 6.154], [5.511, 2.351, 7.827], [10.069, 6.703, 9.929], [2.535, 3.349, 7.127], [4.111, 5.93, 5.824], [7.864, 4.147, 10.308], [6.579, 3.515, 7.604], [1.483, 4.758, 15.594], [1.68, 1.407, 12.116], [3.839, 4.601, 11.188], [10.182, 5.866, 11.333], [9.312, 8.148, 9.837], [4.159, 5.885, 7.448], [8.142, 3.76, 7.326], [2.794, 3.078, 8.696], [0.368, 0.319, 14.606], [2.281, 4.17, 11.34], [8.876, 6.389, 15.249], [8.94, 2.442, 6.726], [2.239, 0.499, 6.011], [9.228, 8.556, 6.668], [8.087, 7.658, 5.899], [5.133, 6.892, 8.291], [8.111, 5.044, 6.301], [3.501, 2.99, 5.863], [4.367, 2.756, 8.896], [4.866, 2.257, 6.353], [1.551, 0.616, 13.476], [2.849, 6.98, 5.505], [6.541, 5.077, 10.67], [3.508, 9.333, 8.186], [3.264, 0.193, 7.292], [6.653, 6.576, 7.843], [2.259, 8.384, 7.723], [8.234, 8.213, 11.025], [10.069, 6.775, 12.634], [1.235, 5.342, 11.384], [4.158, 10.318, 11.095], [0.204, 7.961, 6.211], [1.846, 3.443, 9.838], [7.16, 2.682, 10.48], [5.025, 6.593, 12.411], [4.191, 9.134, 12.167], [6.308, 4.649, 14.589], [8.663, 4.085, 8.837], [6.858, 1.137, 10.08], [3.568, 9.721, 9.711], [7.849, 6.552, 16.551], [5.092, 5.696, 11.067], [1.935, 3.012, 12.385], [1.581, 2.415, 16.366], [9.102, 10.183, 6.416], [2.8, 1.732, 5.08], [9.939, 0.973, 8.645], [10.264, 7.934, 23.493], [4.993, 10.013, 20.005], [10.28, 5.576, 18.309], [6.764, 2.686, 23.496], [1.556, 5.056, 20.211], [1.517, 3.979, 23.867], [3.264, 1.211, 22.106], [3.508, 7.242, 19.279], [10.262, 9.185, 21.91], [3.264, 2.684, 23.494], [5.142, 0.894, 18.243], [10.268, 9.458, 19.779], [2.294, 7.323, 16.714], [8.245, 6.289, 18.604], [8.514, 1.54, 23.92], [3.264, 6.462, 22.108], [6.765, 6.461, 22.107], [8.512, 9.229, 23.868], [8.514, 5.348, 22.395], [8.53, 2.652, 19.916], [10.265, 6.463, 22.104], [1.513, 1.538, 23.918], [1.606, 0.985, 17.719], [4.946, 4.946, 20.274], [1.563, 10.418, 20.312], [10.229, 3.846, 19.596], [3.264, 7.935, 23.495], [5.013, 1.538, 23.919], [10.259, 0.304, 18.3], [4.697, 3.113, 15.088], [10.263, 1.212, 22.107], [3.23, 4.837, 18.131], [6.591, 2.283, 18.158], [5.014, 6.788, 23.92], [6.06, 6.702, 15.371], [6.763, 9.184, 21.911], [10.263, 3.936, 21.913], [3.51, 2.203, 17.945], [6.986, 9.13, 19.766], [10.365, 3.415, 15.816], [6.765, 7.934, 23.494], [1.185, 10.383, 15.958], [9.183, 4.833, 15.029], [5.01, 3.979, 23.868], [8.51, 3.981, 23.87], [4.886, 0.022, 16.485], [6.764, 1.212, 22.108], [3.013, 10.002, 18.075], [8.516, 6.788, 23.92], [5.014, 0.098, 22.395], [6.528, 7.265, 19.355], [9.662, 3.017, 17.645], [3.264, 3.935, 21.91], [3.221, 3.505, 19.747], [6.614, 3.557, 19.783], [1.512, 0.099, 22.392], [7.772, 7.108, 14.199], [5.014, 5.349, 22.395], [5.013, 9.229, 23.868], [8.512, 0.1, 22.395], [6.763, 3.934, 21.912], [1.17, 8.037, 19.427], [3.055, 9.06, 19.839], [1.512, 9.229, 23.866], [9.856, 9.768, 13.894], [8.53, 5.169, 20.26], [3.264, 9.183, 21.91], [10.264, 2.685, 23.496], [1.729, 6.376, 18.45], [1.513, 5.349, 22.395], [1.512, 6.788, 23.92], [7.565, 1.327, 15.784], [6.897, 0.123, 13.92], [8.513, 10.438, 20.332], [1.363, 2.592, 19.349], [8.42, 1.387, 18.358], [4.914, 8.132, 14.492], [10.085, 1.759, 14.787], [4.471, 5.257, 15.592], [3.087, 3.661, 16.413], [5.192, 4.262, 15.043], [4.914, 2.378, 20.053], [8.849, 8.134, 19.199], [6.979, 10.295, 18.216], [7.22, 0.722, 14.859], [3.877, 8.905, 16.37], [8.907, 8.321, 12.954], [8.265, 0.423, 10.434], [5.039, 6.139, 18.601], [1.479, 6.681, 15.008], [2.652, 7.346, 13.511], [5.217, 7.485, 16.97], [6.693, 4.93, 18.287]]}, "structure_after_r2SCAN": {"cell_angstrom": [10.5, 10.5, 29.0], "elements": "O O Si O O O O O O O Si O O O Si Si O O Si Si O O Si Si O O Si O Si Si O Si Si Si Si Si O Si Si O Si O Si O O O O O Si O O O O O O Si O O O O O O O Si O O Si O O O O O Hf O O Hf O O O O O Hf Hf Hf O Hf O O O O Hf O O O Hf O O Hf Hf O O O O O O O Hf O O O Hf Hf Hf O O O O O O O O Hf O O O Hf Hf Hf O Hf O Hf O O Hf O O O O Hf Hf Hf O O O O O Sc O O O Sc C O O O C Sc Sc O Sc Sc O O O", "tags": "010111010010110100001001011111000111000000000101000011110111110111111000211212212211112222212211112211211212211121122121221121121222211211221221111111111111111111111", "positions_angstrom": [[8.918, 8.432, 8.259], [3.048, 1.005, 11.394], [9.775, 1.052, 7.025], [10.346, 9.348, 10.185], [9.048, 4.604, 11.26], [5.595, 0.438, 10.903], [4.837, 8.443, 7.857], [9.721, 7.232, 15.152], [6.283, 1.078, 8.473], [0.777, 1.049, 6.438], [3.853, 7.747, 12.996], [5.702, 6.305, 5.428], [0.342, 1.258, 11.076], [4.731, 6.668, 9.81], [7.134, 6.383, 6.301], [9.848, 0.38, 10.148], [3.78, 4.45, 5.174], [2.109, 9.531, 5.313], [1.842, 8.138, 6.154], [5.511, 2.351, 7.827], [10.05, 6.682, 9.898], [2.535, 3.349, 7.127], [4.111, 5.93, 5.824], [7.831, 4.128, 10.308], [6.579, 3.515, 7.604], [1.105, 4.586, 15.338], [1.626, 1.398, 12.091], [3.791, 4.544, 11.102], [10.15, 5.836, 11.297], [9.291, 8.125, 9.836], [4.159, 5.885, 7.448], [8.142, 3.76, 7.326], [2.794, 3.078, 8.696], [0.126, 0.278, 14.409], [2.232, 4.135, 11.309], [8.478, 6.244, 15.073], [8.94, 2.442, 6.726], [2.239, 0.499, 6.011], [9.228, 8.556, 6.668], [8.087, 7.658, 5.899], [5.133, 6.892, 8.291], [8.111, 5.044, 6.301], [3.501, 2.99, 5.863], [4.367, 2.756, 8.896], [4.866, 2.257, 6.353], [1.431, 0.567, 13.412], [2.849, 6.98, 5.505], [6.494, 5.048, 10.659], [3.508, 9.333, 8.186], [3.264, 0.193, 7.292], [6.653, 6.576, 7.843], [2.259, 8.384, 7.723], [8.172, 8.136, 10.973], [10.02, 6.711, 12.613], [1.2, 5.316, 11.327], [4.097, 10.317, 11.092], [0.204, 7.961, 6.211], [1.802, 3.404, 9.809], [7.135, 2.661, 10.459], [4.846, 6.555, 12.366], [4.034, 9.093, 12.104], [5.87, 4.502, 14.243], [8.663, 4.085, 8.837], [6.824, 1.113, 10.089], [3.517, 9.749, 9.692], [7.434, 6.366, 16.351], [5.034, 5.656, 11.047], [1.875, 3.001, 12.369], [1.121, 2.282, 16.297], [9.102, 10.183, 6.416], [2.8, 1.732, 5.08], [9.939, 0.973, 8.645], [9.803, 7.574, 23.248], [4.54, 9.69, 19.789], [9.836, 5.249, 18.012], [6.302, 2.327, 23.251], [1.094, 4.754, 19.948], [1.055, 3.62, 23.623], [2.802, 0.851, 21.861], [3.051, 6.934, 19.026], [9.801, 8.826, 21.665], [2.802, 2.325, 23.249], [4.715, 0.606, 18.036], [9.813, 9.132, 19.538], [1.838, 7.089, 16.445], [7.795, 5.982, 18.394], [8.053, 1.181, 23.675], [2.802, 6.102, 21.863], [6.304, 6.101, 21.863], [8.051, 8.87, 23.623], [8.053, 4.989, 22.15], [8.09, 2.324, 19.7], [9.803, 6.104, 21.859], [1.051, 1.179, 23.673], [1.181, 0.758, 17.579], [4.486, 4.615, 20.008], [1.107, 10.092, 20.065], [9.78, 3.526, 19.363], [2.803, 7.575, 23.25], [4.552, 1.179, 23.674], [9.831, -0.004, 18.08], [4.264, 2.952, 14.734], [9.802, 0.853, 21.862], [2.778, 4.56, 17.886], [6.182, 1.976, 17.907], [4.553, 6.429, 23.675], [5.67, 6.52, 15.196], [6.302, 8.825, 21.666], [9.802, 3.576, 21.668], [3.099, 1.954, 17.715], [6.523, 8.797, 19.538], [9.968, 3.272, 15.672], [6.304, 7.574, 23.25], [0.816, 10.266, 15.779], [8.829, 4.709, 14.84], [4.548, 3.62, 23.623], [8.049, 3.621, 23.625], [4.453, -0.191, 16.239], [6.303, 0.852, 21.863], [2.606, 9.753, 17.873], [8.055, 6.429, 23.675], [4.552, -0.261, 22.15], [6.08, 6.92, 19.16], [9.207, 2.705, 17.438], [2.802, 3.575, 21.665], [2.805, 3.214, 19.514], [6.19, 3.242, 19.53], [1.051, -0.26, 22.148], [7.407, 6.932, 13.988], [4.552, 4.99, 22.15], [4.552, 8.869, 23.623], [8.051, -0.26, 22.15], [6.302, 3.574, 21.667], [0.715, 7.729, 19.149], [2.605, 8.746, 19.606], [1.05, 8.87, 23.621], [9.67, 9.734, 13.627], [8.086, 4.834, 20.008], [2.803, 8.824, 21.666], [9.803, 2.325, 23.251], [1.28, 6.082, 18.182], [1.052, 4.99, 22.15], [1.051, 6.429, 23.675], [7.444, 0.684, 15.647], [6.79, -0.536, 13.785], [8.055, 10.11, 20.078], [0.932, 2.28, 19.162], [7.988, 1.034, 18.165], [4.596, 8.041, 14.404], [9.814, 1.703, 14.491], [4.149, 5.036, 15.478], [2.695, 3.428, 16.183], [4.796, 4.085, 14.768], [4.492, 2.057, 19.808], [8.384, 7.83, 18.934], [6.509, 9.975, 17.998], [7.102, 0.073, 14.727], [3.45, 8.681, 16.202], [8.708, 8.191, 12.956], [8.23, 0.396, 10.413], [4.587, 5.832, 18.354], [1.043, 6.512, 14.719], [2.389, 7.253, 13.328], [4.806, 7.257, 16.793], [6.257, 4.625, 18.023]]}, "run_times": ["melt and quench of 2 cells with the learned potential PET-MAD, 64 runs (165 atoms): 2,082 to 5,912 s each on 4 vCPUs (AMD EPYC, Intel Xeon).", "r²SCAN relaxation, 128 runs (165 atoms): 123 to 1,053 s each on 16 vCPUs (AMD EPYC, Intel Xeon).", "HSE06 single point, 4 runs (165 atoms): 531 to 640 s each on 16 vCPUs (AMD EPYC, Intel Xeon)."]}